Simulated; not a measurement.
{"formula": "Cs2LiGeCl5", "space_group": "Cmc2_1", "property": "electric field gradients and quadrupole couplings", "method": {"name": "r²SCAN+rVV10", "program": "dft", "known_error": "In our tests on 74 crystals, 83 quadrupole couplings of various elements lay typically 10% from the measured ones, and within 25% four times in five, though small ones can be far off."}, "notes": ["The gradients are for atoms at rest. Vzz is the tensor's principal value of largest size. A coupling is the size of eQVzz/h, for the isotope's tabulated quadrupole moment Q (Stone, IAEA, INDC(NDS)-0833, 2021). A site's number counts its element's sites in the structure's order.", "The remaining notes are on the crystal's structure and ground state.", "The gap of a halide in r²SCAN+rVV10 is typically 25 to 35% too narrow, by our tests."], "caution": "Some of these results are doubtful; see the notes after them.", "structure": {"cell": {"a": 4.143, "b": 19.417, "c": 13.486}, "sites": [["Cs", "4a", 0, 0.1009, 0], ["Cs", "4a", 0, 0.1302, 0.3912], ["Li", "4a", 0, 0.4344, 0.2252], ["Ge", "4a", 0, 0.213, 0.6725], ["Cl", "4a", 0, 0.06, 0.6374], ["Cl", "4a", 0, 0.2754, 0.0446], ["Cl", "4a", 0, 0.3109, 0.3045], ["Cl", "4a", 0, 0.3355, 0.6926], ["Cl", "4a", 0, 0.4975, 0.3679]], "relaxed_in": "r²SCAN+rVV10", "starting_structure": "a calculated one from the Alexandria database"}, "values": {"sites": {"Cs1": {"Vzz_1e21_V_per_m2": -10.3, "asymmetry": 0.4, "isotope": "133Cs", "quadrupole_coupling_size_MHz": 0.852, "highest_NQR_line_MHz": 0.18}, "Cs2": {"Vzz_1e21_V_per_m2": 4.28, "asymmetry": 0.8, "isotope": "133Cs", "quadrupole_coupling_size_MHz": 0.355, "highest_NQR_line_MHz": 0.071}, "Li": {"Vzz_1e21_V_per_m2": 0.127, "asymmetry": 0.15, "isotope": "7Li", "quadrupole_coupling_size_MHz": 0.123, "highest_NQR_line_MHz": 0.062}, "Ge": {"Vzz_1e21_V_per_m2": -7.59, "asymmetry": 0.27, "isotope": "73Ge", "quadrupole_coupling_size_MHz": 36.0, "highest_NQR_line_MHz": 5.96}, "Cl1": {"Vzz_1e21_V_per_m2": -2.79, "asymmetry": 0.02, "Vzz_axis": "at 63° to its shortest bond (to Li)", "isotope": "35Cl", "quadrupole_coupling_size_MHz": 5.5, "highest_NQR_line_MHz": 2.75}, "Cl2": {"Vzz_1e21_V_per_m2": -7.52, "asymmetry": 0.7, "Vzz_axis": "at 90° to its shortest bond (to Ge)", "isotope": "35Cl", "quadrupole_coupling_size_MHz": 14.9, "highest_NQR_line_MHz": 8.01}, "Cl3": {"Vzz_1e21_V_per_m2": -4.52, "asymmetry": 0.62, "Vzz_axis": "towards a neighbouring Li", "isotope": "35Cl", "quadrupole_coupling_size_MHz": 8.93, "highest_NQR_line_MHz": 4.74}, "Cl4": {"Vzz_1e21_V_per_m2": 11.3, "asymmetry": 0.21, "Vzz_axis": "along b (towards a neighbouring Ge)", "isotope": "35Cl", "quadrupole_coupling_size_MHz": 22.3, "highest_NQR_line_MHz": 11.2}, "Cl5": {"Vzz_1e21_V_per_m2": 1.99, "asymmetry": 0.81, "Vzz_axis": "towards a neighbouring Li", "isotope": "35Cl", "quadrupole_coupling_size_MHz": 3.93, "highest_NQR_line_MHz": 2.17}}}, "ground_state": {"method": "r²SCAN+rVV10", "program": "dft", "energy_above_hull_meV_per_atom": 61, "magnetic_order": "none"}, "notes_on_the_results": {"notes": ["By Löwdin's projections, Cl2's p orbital along the axis of Vzz holds 1.88 electrons, and the two across it 1.75 each on average; Cl3's p orbital along the axis of Vzz holds 1.89 electrons, and the two across it 1.78 each on average; Cl4's p orbital along the axis of Vzz holds 1.64 electrons, and the two across it 1.86 each on average. These counts move charge from anions to cations, so they compare only between sites with like neighbours, and to about 0.03 electron. In our tests such counts followed large changes of a gradient, but not always those of about 10%.", "Where the asymmetry is near 1, Vzz's sign and axis say little."]}, "run_times": {"this_property": ["r²SCAN+rVV10 single point with electric field gradients (18 atoms, 80 k-points): 14 s on 16 vCPUs (Intel Xeon).", "r²SCAN+rVV10 single point (18 atoms, 80 k-points): 17 s on 16 vCPUs (Intel Xeon).", "Together these used 8.3 vCPU-minutes."]}}